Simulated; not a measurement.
{"series": "TiF4* + AlI2* → AlFI2* + TiF3*, on the clean faces of conductors", "what_changes": "the face", "about": "These values are gathered from the members' own records, and the series may have further members that aren't given here. A pair of members is compared in the methods that have both. The methods disagree on it if two put it in opposite orders, each by more than any stated margin, and it's otherwise too close to tell if one is within that margin. Signs are counted likewise. A percentage is null where the mean size is within the margin. Agreement between methods doesn't show that they're right.", "quantities": [{"quantity": "the reaction's energy, in eV", "methods_and_checks": ["Plane-wave PAW DFT. rev-vdW-DF2 made the structures and vibrations, from starts that learned potentials proposed, and r²SCAN+rVV10, optB88-vdW and RPBE are single points on those structures. optB88-vdW is close kin to rev-vdW-DF2, so their agreement shows little, and RPBE has no dispersion, so it binds large fragments too weakly. A star marks what is adsorbed. Each fragment is alone in its cell on a clean face, where a film that grows is crowded and rough. Energies are electronic, with no zero-point energy unless they say so. Against 9 binding energies of H, O and small molecules on Ru, Rh and Ir, derived from measurements, the mean absolute error was 0.33 eV (29% of the mean size) in rev-vdW-DF2, 0.49 (43%) in r²SCAN+rVV10, 0.33 (29%) in optB88-vdW and 0.29 (25%) in RPBE. In rev-vdW-DF2, all of them were too strong. RPBE's error is mostly that of NH₃ and two alkanes, which it binds too weakly or not at all. In rev-vdW-DF2, 7 differences between them of over 0.2 eV (0.61 on average) were 25% off, and 100% had the right sign. So rev-vdW-DF2 missed our pass mark (0.2 eV and 25%, with differences under 50% off and 85% right in sign). Trends between faces are barely tested. No measured case had a halogen, a precursor or a large ligand, or was on Mo or a compound. In all 26 whole reactions that were checked against tabulated enthalpies (of metal halides, carbonyls and RuO₄), all four methods put the way from the gaseous precursor to the film too far uphill, by a mean 1.6 to 1.9 eV a molecule (47% to 57% of the mean size). Their spread doesn't show this error, and how it's shared among the steps is unknown."], "members": [{"member": "Al₃Ti(110)", "note": "TiF3* has a moment in r²SCAN+rVV10 that differs from rev-vdW-DF2's by over 2 μB, so that energy may include the slab's own magnetism.", "rev-vdW-DF2": 0.5, "r²SCAN+rVV10": 0.4, "optB88-vdW": 0.49, "RPBE": 0.46}, {"member": "γ-TiAl(110)", "note": "TiF3* has a moment, but r²SCAN+rVV10 would make the whole slab a magnet. So that method ran without spin, and its energy includes rev-vdW-DF2's change with spin, of -0.01 eV. TiF3* has a moment in RPBE that differs from rev-vdW-DF2's by over 2 μB, so that energy may include the slab's own magnetism.", "rev-vdW-DF2": 0.54, "r²SCAN+rVV10": 0.6, "optB88-vdW": 0.53, "RPBE": 0.49}], "agreement": {"margin": 0.05, "all methods but RPBE": {"on_each_member's_sign": {"agree": 2, "disagree": 0}, "on_each_pair's_order": {"agree": 0, "disagree": 0, "too_close_to_tell": 1}}, "all methods": {"on_each_member's_sign": {"agree": 2, "disagree": 0}, "on_each_pair's_order": {"agree": 0, "disagree": 0, "too_close_to_tell": 1}}, "r²SCAN+rVV10 against rev-vdW-DF2": {"on_each_member's_sign": {"agree": 2, "disagree": 0}, "on_each_pair's_order": {"agree": 0, "disagree": 0, "too_close_to_tell": 1}, "mean_difference": -0.02, "mean_absolute_difference_as_percent_of_the_mean_size": 15.4, "mean_absolute_difference_in_changes_between_members_as_percent_of_their_mean_size": null}, "optB88-vdW against rev-vdW-DF2": {"on_each_member's_sign": {"agree": 2, "disagree": 0}, "on_each_pair's_order": {"agree": 0, "disagree": 0, "too_close_to_tell": 1}, "mean_difference": -0.01, "mean_absolute_difference_as_percent_of_the_mean_size": 1.9, "mean_absolute_difference_in_changes_between_members_as_percent_of_their_mean_size": null}, "RPBE against rev-vdW-DF2": {"on_each_member's_sign": {"agree": 2, "disagree": 0}, "on_each_pair's_order": {"agree": 0, "disagree": 0, "too_close_to_tell": 1}, "mean_difference": -0.045, "mean_absolute_difference_as_percent_of_the_mean_size": 8.7, "mean_absolute_difference_in_changes_between_members_as_percent_of_their_mean_size": null}}}, {"quantity": "the barrier, as the rise from the reactants to the highest of them, the top and the products, in eV", "methods_and_checks": ["Plane-wave PAW DFT. rev-vdW-DF2 made the structures and vibrations, from starts that learned potentials proposed, and r²SCAN+rVV10, optB88-vdW and RPBE are single points on those structures. optB88-vdW is close kin to rev-vdW-DF2, so their agreement shows little, and RPBE has no dispersion, so it binds large fragments too weakly. A star marks what is adsorbed. Each fragment is alone in its cell on a clean face, where a film that grows is crowded and rough. Energies are electronic, with no zero-point energy unless they say so. Against 15 barriers of small molecules on Ru, Rh, Ir and NiAl, derived from measurements (three are those of functionals that match molecular beams, one of them RPBE), the mean absolute error was 0.41 eV (46% of the mean size) in rev-vdW-DF2, 0.50 (55%) in r²SCAN+rVV10, 0.35 (39%) in optB88-vdW and 0.16 (18%) in RPBE. On average rev-vdW-DF2 put the 7 from the gas 0.56 eV (77%) too low, the 5 splittings on the surface 0.29 eV (31%) too low and the 3 recombinations 0.28 eV (22%) too high. In rev-vdW-DF2, 29 differences between them of over 0.2 eV (0.87 on average) were 58% off, and 86% had the right sign. So rev-vdW-DF2 missed our pass mark (0.2 eV and 25%, with differences under 50% off and 85% right in sign). RPBE met it. Trends between faces are barely tested. No measured case had a halogen, a precursor or a large ligand, or was on Mo or a silicide. In all 26 whole reactions that were checked against tabulated enthalpies (of metal halides, carbonyls and RuO₄), all four methods put the way from the gaseous precursor to the film too far uphill, by a mean 1.6 to 1.9 eV a molecule (47% to 57% of the mean size). Their spread doesn't show this error, and how it's shared among the steps is unknown."], "members": [{"member": "Al₃Ti(110)", "note": "TiF3* has a moment in r²SCAN+rVV10 that differs from rev-vdW-DF2's by over 2 μB, so that energy may include the slab's own magnetism.", "rev-vdW-DF2": 0.66, "r²SCAN+rVV10": 0.7, "optB88-vdW": 0.64, "RPBE": 0.68}, {"member": "γ-TiAl(110)", "note": "TiF3* has a moment, but r²SCAN+rVV10 would make the whole slab a magnet. So that method ran without spin, and its energy includes rev-vdW-DF2's change with spin, of -0.01 eV. TiF3* has a moment in RPBE that differs from rev-vdW-DF2's by over 2 μB, so that energy may include the slab's own magnetism.", "rev-vdW-DF2": 0.61, "r²SCAN+rVV10": 0.65, "optB88-vdW": 0.6, "RPBE": 0.66}], "agreement": {"margin": 0.05, "all methods but RPBE": {"on_each_member's_sign": {"agree": 2, "disagree": 0}, "on_each_pair's_order": {"agree": 0, "disagree": 0, "too_close_to_tell": 1}}, "all methods": {"on_each_member's_sign": {"agree": 2, "disagree": 0}, "on_each_pair's_order": {"agree": 0, "disagree": 0, "too_close_to_tell": 1}}, "r²SCAN+rVV10 against rev-vdW-DF2": {"on_each_member's_sign": {"agree": 2, "disagree": 0}, "on_each_pair's_order": {"agree": 0, "disagree": 0, "too_close_to_tell": 1}, "mean_difference": 0.04, "mean_absolute_difference_as_percent_of_the_mean_size": 6.3, "mean_absolute_difference_in_changes_between_members_as_percent_of_their_mean_size": 0.0}, "optB88-vdW against rev-vdW-DF2": {"on_each_member's_sign": {"agree": 2, "disagree": 0}, "on_each_pair's_order": {"agree": 0, "disagree": 0, "too_close_to_tell": 1}, "mean_difference": -0.015, "mean_absolute_difference_as_percent_of_the_mean_size": 2.4, "mean_absolute_difference_in_changes_between_members_as_percent_of_their_mean_size": 20.0}, "RPBE against rev-vdW-DF2": {"on_each_member's_sign": {"agree": 2, "disagree": 0}, "on_each_pair's_order": {"agree": 0, "disagree": 0, "too_close_to_tell": 1}, "mean_difference": 0.035, "mean_absolute_difference_as_percent_of_the_mean_size": 5.5, "mean_absolute_difference_in_changes_between_members_as_percent_of_their_mean_size": 60.0}}}]}